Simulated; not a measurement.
{"formula": "Ni15RhZn4", "space_group": "P4/mmm", "property": "Bader charges", "method": {"name": "r²SCAN, with Bader's analysis of the density", "program": "our DFT code", "known_error": "In our tests on over 100 crystals, our DFT code's and VASP's mean charges of an element differed by 0.01 e in the median, and by about 0.3 e at most, in perchlorates, where our DFT code's match a calculation with all the electrons."}, "notes": ["Sites are numbered by element in the order of the structure's list, and are given only where an element's atoms differ by 0.05 e or more.", "A Bader charge is not an oxidation state: in a salt it's usually smaller, and in an alloy it also counts how the atoms share the space.", "Our own script averages the atoms' charges, and gives any maximum of the density on a bond between two like atoms of a non-metal or metalloid to those atoms.", "Electrons between the atoms, as in an electride, count as an atom's unless the density has a maximum there.", "The remaining notes are on the crystal's structure and ground state.", "r²SCAN can give a metal moments that are too large, or that the real one lacks, and can choose the wrong order."], "caution": "The crystal's structure or ground state is in some doubt; see the notes after the results.", "values": {"mean_charges_e": {"Ni": -0.06, "Rh": -0.29, "Zn": 0.31}, "charges_of_unlike_sites_e": {"Ni1": 0.1, "Ni2": -0.11, "Ni3": -0.09, "Ni4": -0.1, "Ni5": 0.0, "Ni6": -0.11}, "mean_basin_volumes_Å3": {"Ni": 11.1, "Rh": 14.2, "Zn": 10.5}}, "structure": {"cell": {"a": 3.553, "c": 17.589}, "sites": [["Ni", "1a", 0, 0, 0], ["Ni", "2e", 0, 0.5, 0.5], ["Ni", "2g", 0, 0, 0.2012], ["Ni", "2g", 0, 0, 0.4005], ["Ni", "4i", 0, 0.5, 0.1016], ["Ni", "4i", 0, 0.5, 0.3011], ["Rh", "1c", 0.5, 0.5, 0], ["Zn", "2h", 0.5, 0.5, 0.2027], ["Zn", "2h", 0.5, 0.5, 0.4007]], "relaxed_in": "r²SCAN", "starting_structure": "a calculated one from the Alexandria database"}, "ground_state": {"method": "r²SCAN", "program": "our DFT code", "energy_above_hull_meV_per_atom": 37, "magnetic_order": "ferromagnetic"}, "notes_on_the_results": {"notes": ["The remaining notes are on the crystal's structure and ground state.", "The ground state leaves out spin–orbit coupling, which is strong on Rh, and can change or remove the moments, and with them the order and any gap."]}, "run_times": {"this_property": ["Our DFT code, r²SCAN single point with Bader charges (20 atoms, 1,014 k-points, spin-polarised): 4.2 min on 16 vCPUs (Intel Xeon)."]}}